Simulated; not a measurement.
{"formula": "Ag3AsS4", "space_group": "Pmn2_1", "property": "point defect", "of": {"defect": "Ag vacancy", "site": ["Ag", "4b", 0.2327, 0.3096, 0.46]}, "method": {"name": "r²SCAN supercell at one k-point, searched from several starting structures in PBEsol, corrected for its size, and set against HSE06's band edges", "program": "VASP 6.6.1, with our DFT code for the band edges and the permittivity, and pydefect 0.10.1 for the correction", "known_error": "This sort of defect wasn't checked systematically, but donors' levels deeper than 0.1 eV were 0.4 eV from measured ones on average, and anion vacancies' 0.6 eV; formation energies were 0.5 eV off for Schottky and Frenkel pairs, nearly all in halides, and a like calculation of neutral oxygen vacancies was 0.8 eV off."}, "notes": ["Charges from +1 to −1 were calculated, in a supercell of 48 atoms whose images lie 9.6 Å apart. There, at one mean-value k-point, away from Γ, VASP relaxed eleven defect structures with PBEsol, and then, with r²SCAN, the best at each charge that the defect held. A relaxation stops, often at its first step in the second functional, once it is predicted to gain under 4 meV more in the first or 8 meV in the second, and that gain is counted. One that runs out of steps may have up to 50 meV left. The size correction (after Kumagai and Oba) uses a static permittivity of 9.7 to 10.3 by axis. Of two sites it is on the one that is lowest at a charge of −1, by 0.02 eV in PBEsol. Its other charges were started only there, and on another site its levels may differ.", "The remaining notes are on the crystal's structure and ground state.", "r²SCAN puts Cu's and Ag's filled d levels too high, so such a compound's gap is typically 0.6 to 1.1 eV too narrow, and can close."], "caution": "Some of these results are doubtful; see the notes after them.", "values": {"host_band_gap_eV": 1.56, "stable_charges": [0, -1], "transition_levels": [{"charges": "0/-1", "above_valence_band_eV": 0.12, "below_conduction_band_eV": 1.44, "kind": "shallow acceptor"}], "formation_energy_with_fermi_level_at_valence_band_top_eV": {"0": 1.08, "-1": 1.21}, "formation_energy_with_fermi_level_in_mid_gap_eV": 0.42, "growth_for_these_energies": {"favours_the_defect": "most", "chemical_potentials_from_elements_at_0_K_eV": {"Ag": -0.25}, "in_equilibrium_with": ["elemental S", "solid AgAsS₂ from the Materials Project"]}, "opposite_growth": {"chemical_potentials_from_elements_at_0_K_eV": {"Ag": -0.21}, "in_equilibrium_with": ["solid Ag₃AsS₃ from the Materials Project", "solid Ag₇AsS₆ from the Materials Project"], "adds_to_formation_energy_eV": 0.04}}, "structure": {"cell": {"a": 7.817, "b": 6.987, "c": 6.615}, "sites": [["Ag", "2a", 0, 0.1495, 0], ["Ag", "4b", 0.2327, 0.3096, 0.46], ["As", "2a", 0, 0.8143, 0.4792], ["S", "2a", 0, 0.1029, 0.6101], ["S", "2a", 0, 0.8132, 0.1485], ["S", "4b", 0.2294, 0.6592, 0.5839]], "relaxed_in": "r²SCAN", "starting_structure": "a measured one from the Crystallography Open Database"}, "ground_state": {"method": "r²SCAN", "program": "our DFT code", "energy_above_hull_meV_per_atom": 0, "magnetic_order": "none"}, "notes_on_the_results": {"notes": ["Aligned by the mean electrostatic potential, HSE06's valence-band top lies 0.47 eV below r²SCAN's, and its conduction-band bottom 0.25 eV above r²SCAN's, whose gap is 0.84 eV with the supercell's settings. Unless it is said below, a deep level stays put while those edges move, so its depth changes by that edge's shift.", "The level (0/−1) is shallow: no deeper state of its hole was found by a search that began in PBEsol, and a hydrogen-like model with a calculated band mass of 0.91 free-electron masses binds it by roughly 0.12 eV.", "At a charge of −1, its 4 nearest S (at first 2.51 to 2.58 Å away) move about 0.15 Å inwards.", "These numbers aren't settled, and are only for information. With the Fermi level at the valence-band top, the formation energy came out at 1.99 eV at a charge of +1.", "With the Fermi level less than 0.36 eV below the conduction-band bottom its energy is below zero, so it would form until it had pushed the Fermi level back."]}, "run_times": {"this_property": ["Our DFT code, r²SCAN single point (16 atoms, 36 k-points): 10 s on 4 vCPUs (AMD EPYC).", "Our DFT code, HSE06 single point with band energies (16 atoms, 54 k-points, bands at 2 k-points): 3.8 min on 16 vCPUs (AMD EPYC).", "Our DFT code, r²SCAN single point with band energies (16 atoms, 54 k-points, bands at 4 k-points): 17 s on 4 vCPUs (AMD EPYC).", "Our DFT code, r²SCAN DFPT Γ-point phonons, permittivity and Born charges with their ground state (16 atoms, 72 k-points, 294-point k-mesh for the density and further k-points of its own for the field's response): 5.4 min on 16 vCPUs (AMD EPYC).", "pydefect, finite-size charge corrections, 9 runs: 2 to 3 s each on 4 vCPUs (AMD EPYC), summing to 19 s.", "Its runs, timed or not, include those on the perfect crystal, and any on an element, but not those behind its hull of competing phases."]}}